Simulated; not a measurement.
{"formula": "LaY9In2", "space_group": "P4/mmm", "property": "orbital make-up of the electronic states", "method": {"name": "r²SCAN, with Löwdin's projections of the states", "program": "our DFT code", "known_error": "In our tests on 61 crystals, our DFT code and VASP agreed within 0.05 eV on a centre and 1 point on a share nine times in ten, but another choice of orbitals often changes a share by 10 to 60% of itself, and typically moves a centre by 0.1 eV, or by 0.3 for an early metal's d and 0.7 for a metal's p."}, "notes": ["Our DFT code projects the states on free atoms' orbitals, made orthogonal by Löwdin's method, and our own script averages over energy, so counts and shares are approximate.", "A shell's centre is the mean energy of the middle 80% of its filled states, over all its element's atoms, and its marks are the means around their 10% and 90% points. Its count includes its share of the bonds, so a formally empty shell has one too.", "Energies are from the Fermi level, and states are counted down to −12 eV, or −17 for La 5d, Y 4d, In 5s and In 5p. A shell may have gaps between its marks, so its centre is a mean and needn't be a level. Weight in a distant band can pull a mark far out, and the centre too.", "Densities of states are of both spins, and are converged to about 5%, except beside narrow peaks and in dips. Those at the Fermi level are averaged over about 0.1 eV, so beside a steep edge they take in its tail.", "The rest of the states lies in shells that aren't named, such as most elements' outer s, or in no orbital, as between the atoms. Most metals' empty p shells aren't projected on, so their neighbours' counts and shares take in part of that weight.", "The d shells of La and Y are wide enough to take in part of the neighbours' states, so their weight in the filled states and at the Fermi level can be too high.", "The f shell of La is empty in the free atom, so its count is mixed in from other states, and its weight in the filled states and at the Fermi level depends much on the projection.", "These states are calculated without spin–orbit coupling, which would split In 5p.", "The remaining notes are on the crystal's structure and ground state.", "r²SCAN can give a metal moments that are too large, or that the real one lacks, and can choose the wrong order."], "caution": "The crystal's structure or ground state is in some doubt; see the notes after the results.", "structure": {"cell": {"a": 4.989, "c": 14.892}, "sites": [["La", "1a", 0, 0, 0], ["Y", "1c", 0.5, 0.5, 0], ["Y", "2e", 0, 0.5, 0.5], ["Y", "2h", 0.5, 0.5, 0.3422], ["Y", "4i", 0, 0.5, 0.1769], ["In", "2g", 0, 0, 0.3388]], "relaxed_in": "r²SCAN", "starting_structure": "a calculated one from the Alexandria database"}, "values": {"filled_shells": {"La 5d": {"electrons_per_atom": 2.7, "centre_eV": -0.99, "lower_mark_eV": -2.1, "upper_mark_eV": -0.3}, "La 4f": {"electrons_per_atom": 0.1, "centre_eV": -0.55, "lower_mark_eV": -1.4, "upper_mark_eV": -0.1}, "Y 4d": {"electrons_per_atom": 2.0, "centre_eV": -1.08, "lower_mark_eV": -3.0, "upper_mark_eV": -0.2}, "In 5s": {"electrons_per_atom": 1.2, "centre_eV": -5.63, "lower_mark_eV": -6.2, "upper_mark_eV": -4.1}, "In 5p": {"electrons_per_atom": 2.6, "centre_eV": -1.67, "lower_mark_eV": -3.1, "upper_mark_eV": -0.7}}, "states_at_the_fermi_level_per_eV_per_atom": 0.78, "mean_states_per_eV_per_atom_in_ranges_from_the_fermi_level": {"−1.5 to 0 eV": 1.11, "−0.3 to 0 eV": 0.85, "0 to 0.3 eV": 0.86, "0 to 1.5 eV": 1.2}, "shares_at_the_fermi_level_percent": {"Y 4d": 74, "La 5d": 7, "In 5p": 5, "La 4f": 1, "the rest": 13}, "states_at_the_fermi_level_per_eV_per_atom_of_its_element": {"La 5d": 0.65, "La 4f": 0.086, "Y 4d": 0.77, "In 5s": 0.009, "In 5p": 0.23}}, "ground_state": {"method": "r²SCAN", "program": "our DFT code", "energy_above_hull_meV_per_atom": 70, "magnetic_order": "antiferromagnetic", "kind_of_order_is_decided_in_this_method": false}, "notes_on_the_results": {"notes": ["Within 1.5 eV of the Fermi level the density of states, per eV and atom and averaged over about 0.1 eV, is highest (1.64) at −1.15 eV. It stays above half of that from −1.38 to −0.12 eV. Within 1.5 eV of the Fermi level it is lowest (0.60) at the lower end of that range.", "The remaining notes are on the crystal's structure and ground state.", "The magnetic order is undecided, since the lowest states are too close to rank with confidence.", "Against the structure on which the magnetic orders were first compared, the lowest one's relaxation strains the crystal by up to 2.1% and shifts atoms by up to 0.05 Å."]}, "run_times": {"this_property": ["Our DFT code, r²SCAN single point with density of states (12 atoms, 147 k-points, 845-point k-mesh for the density of states, spin-polarised): 2.0 min on 16 vCPUs (AMD EPYC)."]}}